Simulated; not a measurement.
{"formula": "VS2", "space_group": "P-3m1", "property": "lattice thermal conductivity", "of": {"temperature_K": 300}, "method": {"name": "harmonic phonons by finite displacements in r²SCAN+rVV10", "program": "Our DFT code for the forces and phonopy 4.13 for the interpolation, with our own scripts for the force constants and sums", "known_error": "In our tests of r²SCAN, 11 of 136 crystals with a measured structure had an imaginary mode, and in 7 crystals whose lowest mode was at 20i to 73i cm⁻¹, VASP's lay within 9 cm⁻¹ of it."}, "notes": ["The electrons are smeared by 0.15 eV, which weakens any anomaly that comes from the Fermi surface.", "The k-points can move a metal's low modes far: in our tests a denser mesh raised one by half in one metal, and made a large imaginary one real in another.", "The spectrum is that of this magnetic state, and weak moments that the real metal lacks could hide an instability.", "The remaining notes are on the crystal's structure and ground state.", "A real form can lie above another if it is made at high pressure or temperature. DFT can also misrank two forms, as r²SCAN puts rutile above anatase, and hcp Co above bcc.", "r²SCAN+rVV10 can give a metal moments that are too large, or that the real one lacks, and can choose the wrong order."], "caution": "Some of these results are doubtful; see the notes after them.", "structure": {"cell": {"a": 3.257, "c": 5.746}, "sites": [["V", "1a", 0, 0, 0], ["S", "2d", "1/3", "2/3", 0.2472]], "relaxed_in": "r²SCAN+rVV10", "starting_structure": "a calculated one from the Materials Project"}, "values": {"conductivity_W_per_m_K": null}, "ground_state": {"method": "r²SCAN+rVV10", "program": "our DFT code", "energy_above_hull_meV_per_atom": 27, "magnetic_order": "ferromagnetic", "kind_of_order_is_decided_in_this_method": false}, "notes_on_the_results": {"notes": ["No conductivity was calculated, since the Boltzmann equation needs every phonon to be real.", "There are imaginary modes at 1 of the 4 wavevectors that were calculated. The lowest calculated mode is 27i cm⁻¹ at M. It has 80% of its kinetic energy on V and 20% on S. V moves furthest. So in r²SCAN the crystal would distort at 0 K, but that functional can invent such a mode in a magnetic metal. In our test it gave a stable ferromagnet (hcp Co) a mode of about 250i cm⁻¹ in two codes, where PBEsol has a real one at 266 cm⁻¹.", "The remaining notes are on the crystal's structure and ground state.", "Another structure of this formula, one from the Materials Project in space group P6_3/mmc, lies 13 meV per atom below the crystal.", "The magnetic order is undecided, since the lowest states are too close to rank with confidence.", "The V ions lie on a symmetry axis and, by a rough count from the net moment, may have their d level partly filled, and no run started from a Jahn–Teller distortion that alternates from ion to ion. So r²SCAN+rVV10 could have missed a gap that needs such a distortion, or an order of the orbitals or charges.", "The ground state's bands, in r²SCAN+rVV10, touch or overlap only slightly, and that functional can close a real gap."]}, "run_times": {"this_property": ["Our DFT code, r²SCAN+rVV10 single point, 28 runs (spin-polarised): from 38 s (3 atoms, 5,760 k-points) to 5.5 min (6 atoms, 2,880 k-points) on 16 vCPUs, summing to 69 min.", "phonopy, phonon spectrum and thermal properties from given force constants (3 atoms): 2 s on 4 vCPUs (Intel Xeon).", "phonopy, phonon density of states from given force constants (3 atoms): 1 s on 4 vCPUs (Intel Xeon).", "Together these used 18 vCPU-hours."]}}